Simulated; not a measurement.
{"formula": "KPtO2", "space_group": "Cmcm", "property": "effective masses", "method": {"name": "r²SCAN without spin–orbit coupling or phonons, as the bare bands' conductivity masses, averaged over each edge's carriers at 300 K", "program": "The DFT code and BoltzTraP2 26.3.1"}, "notes": ["A carrier's mass is the harmonic mean over directions.", "The distance to the next band is the least at one k-point, among the states within 0.1 eV of the edge.", "The masses are averaged over magnetic domains.", "Spin–orbit coupling on its heavy atoms can change the masses markedly.", "The moments are held in their order, which a real crystal may have lost at 300 K. Another order, even of nearly the same energy, can halve or double a heavy mass.", "Values are capped at 50 mₑ. A heavier mass is only rough, and the interpolation's noise can make it far too light.", "The remaining notes are on the crystal's structure and ground state.", "r²SCAN can choose the wrong magnetic order, or give one to a crystal that really has none."], "caution": "Some of these results are doubtful; see the notes after them.", "values": {"electron_mass_mₑ": 14, "electron_masses_by_direction_mₑ": {"along c": 5.5, "along b": "over 50", "along a": "over 50"}, "electron_density_of_states_mass_mₑ": 25, "effective_density_of_conduction_states_at_300_K_per_cm3": 3.2e+21, "distance_to_the_next_conduction_band_of_its_spin_eV": 0.0, "hole_mass_mₑ": 1.5, "hole_masses_by_direction_mₑ": {"along c": 0.51, "along b": "over 50", "along a": "over 50"}, "hole_density_of_states_mass_mₑ": 12, "effective_density_of_valence_states_at_300_K_per_cm3": 9.8e+20, "distance_to_the_next_valence_band_of_its_spin_eV": 0.0}, "structure": {"cell": {"a": 4.392, "b": 11.633, "c": 6.045}, "sites": [["K", "4c", 0, 0.2027, 0.25], ["Pt", "4c", 0, 0.4971, 0.25], ["O", "8f", 0, 0.3915, 0.5054]], "relaxed_in": "r²SCAN", "starting_structure": "a calculated one from the Alexandria database"}, "ground_state": {"method": "r²SCAN", "program": "dft", "energy_above_hull_meV_per_atom": 31, "magnetic_order": "antiferromagnetic"}, "notes_on_the_results": {"notes": ["Electrons: 5.45 mₑ along c, 66 along b and 120 along a, with a harmonic mean of 14.5. Their density-of-states mass, with all bands and valleys, is 25.1 mₑ. At the edge's own wavevector, the next band of its spin lies 0.07 eV higher. Among the states within 0.1 eV of the edge, that vertical distance falls to zero.", "Holes: 0.51 mₑ along c, 64 along b and 130 along a, with a harmonic mean of 1.51. Their density-of-states mass, with all bands and valleys, is 11.5 mₑ. At the edge's own wavevector, the next band of its spin lies 0.05 eV lower. Among the states within 0.1 eV of the edge, that vertical distance falls to zero.", "The gap of these bands, 0.62 eV, is well under HSE06's, 1.66, so their edges may be other states than the real ones, or have other shapes.", "The magnetic cell is twice as large as the crystal's primitive cell. That folds the bands, so the next band can be the same one, brought from another wavevector.", "A check of the slopes at some points suggests that the interpolation makes the electrons about 12% too heavy.", "The remaining notes are on the crystal's structure and ground state.", "In its magnetic order, a distortion strains the crystal by up to 0.6%, which is averaged out in the structure that is given.", "Where a spin is spread over several atoms, as here, the gap in r²SCAN was typically about half of HSE06's in our tests."], "on_the_method": {"known_error": "We have no test on magnets or on bands as narrow as its electrons', whose masses depend strongly on the functional, and whose real carriers often hop as small polarons."}}, "run_times": {"this_property": ["r²SCAN single point with band energies, 6 runs (16 atoms, 192 k-points, spin-polarised): from 33 s (bands at 2 k-points) to 2.8 min (bands at 320 k-points) on 16 vCPUs (Intel Xeon), summing to 8.3 min.", "BoltzTraP2, band interpolation and Boltzmann transport (16 atoms, 14 bands, 615 irreducible k-points): 8 s on 4 vCPUs (AMD EPYC).", "Together these used 2.2 vCPU-hours."]}}